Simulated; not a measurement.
{"formula": "OsTe2", "space_group": "Pa-3", "property": "phonon spectrum", "method": {"name": "harmonic phonons by finite displacements in r²SCAN", "program": "The DFT code for the forces and phonopy 4.13 for the interpolation, with our own scripts for the force constants and sums", "known_error": "In our tests on crystals that r²SCAN makes metals without moments, the entropy at 298 K was typically 2% from the measured one and at worst 13% too low (13 crystals), the highest optical frequency at Γ, without any longitudinal shift, typically 4% and at worst 14% (14), and the zone's boundary wasn't tested."}, "notes": ["The force constants are from frozen waves at 4 distinct wavevectors, on a superlattice that is at least 12 Å across.", "The electrons are smeared by 0.15 eV, which weakens any anomaly that comes from the Fermi surface.", "The sums over the modes are given whether or not the crystal survives to each temperature, and leave out anharmonicity, thermal expansion and the electrons' part.", "The k-points can move a metal's low modes far: in our tests a denser mesh raised one by half in one metal, and made a large imaginary one real in another.", "An instability that the Fermi surface causes between the calculated wavevectors could be missed, as could a weak one to a uniform strain.", "The Debye temperature is that of a Debye spectrum with the same mean frequency, and can lie far from the usual one, which rests on the sound waves.", "The dispersion's lines are in the reciprocal axes of the conventional cell, and run from Γ up to the wave that doubles the primitive cell. A point with * is interpolated, which is least sure for the lowest branches, and can make a real mode imaginary.", "The values leave out spin–orbit coupling.", "The remaining notes are on the crystal's structure and ground state.", "A real form can lie above another if it is made at high pressure or temperature. DFT can also misrank two forms, as r²SCAN puts rutile above anatase, and hcp Co above bcc."], "caution": "Some of these results are doubtful; see the notes after them.", "structure": {"cell": {"a": 6.441}, "sites": [["Os", "4a", 0, 0, 0], ["Te", "8c", 0.3729, 0.3729, 0.3729]], "relaxed_in": "r²SCAN", "starting_structure": "a measured one from the Crystallography Open Database"}, "values": {"has_imaginary_modes": false, "highest_frequency_cm-1": 216, "optical_frequencies_at_gamma_cm-1": [102, 104, 104, 104, 121, 121, 143, 143, 143, 153, 161, 161, 165, 165, 165, 166, 166, 166, 173, 187, 187, 187, 188, 188, 188, 194, 194, 203, 203, 203, 206, 206, 206], "frequencies_at_zone_boundary_cm-1": {"X": [67, 67, 69, 69, 118, 118, 124, 124, 129, 129, 134, 134, 137, 137, 139, 139, 171, 171, 176, 176, 178, 178, 181, 181, 191, 191, 195, 195, 196, 196, 200, 200, 210, 210, 216, 216], "M": [95, 95, 95, 95, 108, 108, 108, 108, 125, 125, 125, 125, 143, 143, 143, 143, 170, 170, 170, 170, 184, 184, 184, 184, 191, 191, 191, 191, 204, 204, 204, 204, 212, 212, 212, 212], "R": [107, 107, 107, 107, 111, 111, 111, 111, 112, 112, 112, 112, 155, 155, 155, 155, 159, 159, 159, 159, 191, 191, 191, 191, 194, 194, 194, 194, 196, 196, 196, 196, 215, 215, 215, 215]}, "dispersion_cm-1": {"(ζ, 0, 0)": {"ζ = 0": [0, 0, 0, 102, 104, 104, 104, 121, 121, 143, 143, 143, 153, 161, 161, 165, 165, 165, 166, 166, 166, 173, 187, 187, 187, 188, 188, 188, 194, 194, 203, 203, 203, 206, 206, 206], "ζ = 1/4*": [35, 36, 67, 94, 96, 110, 114, 119, 125, 137, 139, 141, 147, 150, 151, 153, 168, 168, 170, 171, 172, 181, 182, 183, 185, 190, 190, 195, 197, 198, 200, 202, 204, 209, 210, 212], "ζ = 1/2": [67, 67, 69, 69, 118, 118, 124, 124, 129, 129, 134, 134, 137, 137, 139, 139, 171, 171, 176, 176, 178, 178, 181, 181, 191, 191, 195, 195, 196, 196, 200, 200, 210, 210, 216, 216]}, "(ζ, ζ, 0)": {"ζ = 0": [0, 0, 0, 102, 104, 104, 104, 121, 121, 143, 143, 143, 153, 161, 161, 165, 165, 165, 166, 166, 166, 173, 187, 187, 187, 188, 188, 188, 194, 194, 203, 203, 203, 206, 206, 206], "ζ = 1/4*": [50, 63, 83, 98, 101, 105, 112, 116, 128, 132, 135, 135, 139, 145, 149, 149, 167, 170, 174, 175, 177, 180, 182, 184, 186, 189, 190, 196, 199, 199, 203, 203, 208, 208, 212, 212], "ζ = 1/2": [95, 95, 95, 95, 108, 108, 108, 108, 125, 125, 125, 125, 143, 143, 143, 143, 170, 170, 170, 170, 184, 184, 184, 184, 191, 191, 191, 191, 204, 204, 204, 204, 212, 212, 212, 212]}, "(ζ, ζ, ζ)": {"ζ = 0": [0, 0, 0, 102, 104, 104, 104, 121, 121, 143, 143, 143, 153, 161, 161, 165, 165, 165, 166, 166, 166, 173, 187, 187, 187, 188, 188, 188, 194, 194, 203, 203, 203, 206, 206, 206], "ζ = 1/4*": [70, 70, 95, 96, 109, 109, 113, 116, 116, 128, 130, 130, 138, 146, 146, 149, 167, 167, 173, 173, 181, 183, 184, 184, 190, 190, 193, 197, 197, 202, 202, 203, 209, 209, 210, 213], "ζ = 1/2": [107, 107, 107, 107, 111, 111, 111, 111, 112, 112, 112, 112, 155, 155, 155, 155, 159, 159, 159, 159, 191, 191, 191, 191, 194, 194, 194, 194, 196, 196, 196, 196, 215, 215, 215, 215]}}, "density_of_states": {"bin_width_cm-1": 20, "percent_of_modes": [0, 0, 1, 3, 6, 11, 14, 8, 13, 24, 18]}, "mean_frequency_cm-1": 158, "mean_frequency_by_element_cm-1": {"Os": 148, "Te": 163}, "debye_temperature_of_the_mean_frequency_K": 303, "widest_gap_cm-1": 0, "zero_point_energy_meV_per_atom": 29.4, "vibrational_free_energy_meV_per_atom": {"50 K": 29, "100 K": 26, "200 K": 7, "298 K": -22, "600 K": -157, "1000 K": -394}, "vibrational_entropy_J_per_K_mol_atoms": {"50 K": 2.5, "100 K": 10.5, "200 K": 24.3, "298 K": 33.5, "600 K": 50.5, "1000 K": 63.1}, "isochoric_heat_capacity_J_per_K_mol_atoms": {"50 K": 6.6, "100 K": 16.4, "200 K": 22.3, "298 K": 23.7, "600 K": 24.6, "1000 K": 24.8}, "isochoric_specific_heat_at_298_K_J_per_g_K": 0.16, "mean_on_site_force_constant_N_per_m": {"Os": 264, "Te": 213}, "rms_displacement_along_one_axis_at_298_K_Å": {"Os": 0.052, "Te": 0.057}, "rms_displacement_along_one_axis_at_0_K_Å": {"Os": 0.026, "Te": 0.03}}, "ground_state": {"method": "r²SCAN", "program": "dft", "energy_above_hull_meV_per_atom": 15, "magnetic_order": "none"}, "notes_on_the_results": {"notes": ["The zone's boundary is listed only where a wave doubles the cell. The softest mode there has 59% of its kinetic energy on Te and 41% on Os, and moves the atoms mostly across the wavevector.", "The spectrum has no gap wider than 6 cm⁻¹.", "It's calculated as a metal, without LO–TO splitting, so if the real crystal has a gap, the top of each band of modes may be too low.", "The remaining notes are on the crystal's structure and ground state.", "The crystal lies 15 meV per atom above another structure of this formula, one built by analogy with a form of RuTe₂, in space group Pnnm.", "The ground state's bands, in r²SCAN, touch or overlap only slightly, and that functional can close a real gap.", "Spin–orbit coupling takes the ground state's density of states at the Fermi level from 0.02 to 0.32 per eV per atom."]}, "run_times": {"this_property": ["r²SCAN single point (12 atoms, 432 k-points): 41 s on 4 vCPUs (Intel Xeon).", "r²SCAN single point, 16 runs: from 70 s (24 atoms, 216 k-points) to 8.2 min (24 atoms, 6×6×6 k-mesh) on 16 vCPUs, summing to 47 min.", "phonopy, phonon spectrum and thermal properties from given force constants (12 atoms): 2 s on 4 vCPUs (AMD EPYC).", "phonopy, phonon density of states from given force constants (12 atoms): 2 s on 4 vCPUs (AMD EPYC).", "phonopy, phonon dispersion from given force constants (12 atoms): 2 s on 4 vCPUs (AMD EPYC).", "Together these used 13 vCPU-hours."]}}